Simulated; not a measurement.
{"formula": "PbGa2O4", "space_group": "Ama2", "property": "effective masses", "method": {"name": "r²SCAN without spin–orbit coupling or phonons, as the bare bands' conductivity masses, averaged over each edge's carriers at 300 K", "program": "The DFT code and BoltzTraP2 26.3.1", "known_error": "Without spin–orbit coupling, masses in compounds of Tl, Pb, Bi, Po or At can be far off, and in our tests on two lead chalcogenides were about four times the measured ones or more."}, "notes": ["A carrier's mass is the harmonic mean over directions.", "The distance to the next band is the least at one k-point, among the states within 0.1 eV of the edge.", "Spin–orbit coupling on its heavy atoms can change the masses markedly.", "Coordinates of k are in the reciprocal axes of the conventional cell.", "The remaining notes are on the crystal's structure and ground state.", "The gap in r²SCAN is typically 20 to 30% too narrow, by our tests.", "With spin–orbit coupling a gap in r²SCAN is usually too narrow, so it needn't be nearer the real one than the gap without."], "values": {"electron_mass_mₑ": 1.2, "electron_masses_by_direction_mₑ": {"along a": 0.76, "along c": 0.92, "along b": 9.6}, "electron_density_of_states_mass_mₑ": 2.5, "effective_density_of_conduction_states_at_300_K_per_cm3": 9.9e+19, "conduction_bottom_at": "zone-boundary point k = (0, 0.5, 0.5)", "distance_to_the_next_conduction_band_eV": 1.02, "hole_mass_mₑ": 2.6, "hole_masses_by_direction_mₑ": {"along b": 1.2, "along c": 3.6, "along a": 20}, "hole_density_of_states_mass_mₑ": 7.3, "effective_density_of_valence_states_at_300_K_per_cm3": 4.9e+20, "valence_top_at": "zone-boundary point k = (0.5, 0.5, 0.5)", "distance_to_the_next_valence_band_eV": 0.24}, "structure": {"cell": {"a": 8.587, "b": 9.433, "c": 5.236}, "sites": [["Pb", "4b", 0.25, 0.028, 0], ["Ga", "8c", 0.0524, 0.1726, 0.4635], ["O", "4a", 0, 0, 0.3268], ["O", "4b", 0.25, 0.1898, 0.3223], ["O", "8c", 0.0608, 0.1839, 0.8125]], "relaxed_in": "r²SCAN", "starting_structure": "a measured one from the Crystallography Open Database"}, "ground_state": {"method": "r²SCAN", "program": "dft", "energy_above_hull_meV_per_atom": 1, "magnetic_order": "none"}, "notes_on_the_results": {"notes": ["The valence band comes within 0.02 eV of its top at the zone-boundary point k = (0, 0.5, 0.5) too."]}, "run_times": {"this_property": ["r²SCAN single point with band energies, 3 runs (14 atoms, 48 k-points): from 13 s (bands at 1 k-point) to 30 s (bands at 55 k-points) on 4 vCPUs (AMD EPYC), summing to 66 s.", "r²SCAN single point with band energies, 4 runs (14 atoms, 48 k-points): from 23 s (bands at 251 k-points) to 27 s (bands at 283 k-points) on 16 vCPUs (AMD EPYC), summing to 98 s.", "BoltzTraP2, band interpolation and Boltzmann transport (14 atoms, 4 bands, 563 irreducible k-points): 34 s on 4 vCPUs (AMD EPYC).", "Together these used 33 vCPU-minutes."]}}